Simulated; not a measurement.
{"formula": "Zn(IO3)(OH)", "space_group": "Cc", "property": "orbital make-up of the electronic states", "method": {"name": "r²SCAN+rVV10, with Löwdin's projections of the states", "program": "our DFT code", "known_error": "In our tests on 61 crystals, our DFT code and VASP agreed within 0.05 eV on a centre and 1 point on a share nine times in ten, but another choice of orbitals often changes a share by 10 to 60% of itself, and typically moves a centre by 0.1 eV, or by 0.3 for an early metal's d and 0.7 for a metal's p."}, "notes": ["Our DFT code projects the states on free atoms' orbitals, made orthogonal by Löwdin's method, and our own script averages over energy, so counts and shares are approximate.", "A shell's centre is the mean energy of the middle 80% of its filled states, over all its element's atoms, and its marks are the means around their 10% and 90% points. Its count includes its share of the bonds, so a formally empty shell has one too.", "What a shell has below the lowest energy that is counted, as in the 2s bands of N, O and F, is left out, so its count can be short.", "In our tests against measurement (in arXiv:1505.05245 and arXiv:2007.11150), r²SCAN put the d states of Zn and Cd 1.6 to 3.2 eV too high.", "Energies are from the valence-band top, and states are counted down to −12 eV, or −17 for Zn 3d. A shell may have gaps between its marks, so its centre is a mean and needn't be a level. Weight in a distant band can pull a mark far out, and the centre too.", "The shares of the highest filled and the lowest empty state are means over any states that are degenerate with them. Those within 0.3 eV can differ, since a flatter band nearby can outweigh that state.", "The rest of the states lies in shells that aren't named, such as most elements' outer s, or in no orbital, as between the atoms. Most metals' empty p shells aren't projected on, so their neighbours' counts and shares take in part of that weight.", "These states are calculated without spin–orbit coupling, which would split I 5p.", "The remaining notes are on the crystal's structure and ground state.", "The gap in r²SCAN+rVV10 is typically 20 to 30% too narrow, by our tests."], "structure": {"cell": {"a": 5.522, "b": 11.221, "c": 6.261, "beta": 96.69}, "sites": [["Zn", "4a", 0, 0.0451, 0], ["H", "4a", 0.2035, 0.4356, 0.7538], ["I", "4a", 0.3845, 0.1808, 0.7186], ["O", "4a", 0.1517, 0.343, 0.406], ["O", "4a", 0.1518, 0.1927, 0.9026], ["O", "4a", 0.3267, 0.0278, 0.6291], ["O", "4a", 0.3799, 0.4301, 0.7813]], "relaxed_in": "r²SCAN+rVV10", "starting_structure": "a calculated one from the Materials Project"}, "values": {"filled_shells": {"Zn 3d": {"electrons_per_atom": 9.9, "centre_eV": -4.01, "lower_mark_eV": -5.4, "upper_mark_eV": -1.9}, "H 1s": {"electrons_per_atom": 0.3, "centre_eV": -5.7, "lower_mark_eV": -6.4, "upper_mark_eV": -2.9}, "I 5p": {"electrons_per_atom": 2.2, "centre_eV": -5.06, "lower_mark_eV": -7.1, "upper_mark_eV": -2.1}, "O 2p": {"electrons_per_atom": 5.0, "centre_eV": -2.65, "lower_mark_eV": -6.1, "upper_mark_eV": -0.6}}, "shares_within_0.3_eV_of_the_valence_band_top_percent": {"O 2p": 79, "Zn 3d": 8, "I 5p": 5, "the rest": 9}, "shares_within_0.3_eV_of_the_conduction_band_bottom_percent": {"I 5p": 53, "O 2p": 28, "H 1s": 1, "the rest": 18}, "shares_of_the_highest_filled_state_percent": {"O 2p": 77, "Zn 3d": 8, "I 5p": 6, "the rest": 8}, "shares_of_the_lowest_empty_state_percent": {"I 5p": 55, "O 2p": 27, "the rest": 17}}, "ground_state": {"method": "r²SCAN+rVV10", "program": "our DFT code", "energy_above_hull_meV_per_atom": 56, "magnetic_order": "none"}, "notes_on_the_results": {"notes": ["The remaining notes are on the crystal's structure and ground state.", "Another structure of this formula, in space group Cc too but with its atoms arranged differently, lies 6 meV per atom below the crystal."]}, "run_times": {"this_property": ["Our DFT code, r²SCAN+rVV10 single point with density of states (14 atoms, 100 k-points, 1,089-point k-mesh for the density of states): 42 s on 16 vCPUs (AMD EPYC)."]}}